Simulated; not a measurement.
{"formula": "Bi2Se3", "space_group": "R-3m", "property": "a dopant's or impurity's charge states, levels and formation energy", "of": {"defect": "N on Se's site", "site": ["Se", "6c", 0, 0, 0.2143]}, "series": ["Guests on Se's site in Bi2Se3 (R-3m)", "N on Se's site in different crystals"], "results": {"r²SCAN+rVV10": {"method": {"name": "r²SCAN+rVV10 supercell at one k-point, searched from several starting structures in PBEsol, corrected for its size, and set against HSE06's band edges, with the energies of the states that are stable or nearly so from a larger supercell of 95 atoms at four k-points", "program": "VASP 6.6.1 for the supercells and the alignment of the band edges, and our DFT code for the host's permittivities, gap in HSE06 and competing phases, with our own scripts for the search, the relaxations and the size correction", "known_error": "As it's run here, 23 levels of single acceptors were 0.20 eV from measured ones on average, or 48% of their mean depth, and mostly too deep. It gave no value for 1 more, which may be the harder ones. For impurities of all sorts it missed our pass mark in Ge, since it lacked over a fifth of the levels and it often mistook the change from one guest to another: 29 levels were 24% of the gap off on average, and mostly too high. The tests of the method as it's run here weren't blind: the calculation, and our rules for which values count, were refined after results on those cases had been seen, though nothing was fitted to them. With earlier builds and no larger supercell, a blind test missed our pass mark on 15 acceptors, whose depths were 0.20 eV from measured ones on average (75% of the mean depth), and mostly too large. Formation energies were checked only for 8 interstitial 3d metals in Si, and were 0.43 eV (16%) from measured ones on average, and mostly too low.", "formation_energies": "They are VASP's, all raised by 0.10 eV, which is our DFT code's difference from it on single points at a charge of −1, each with its own elements. That is because VASP's PAW files here are lighter."}, "values": {"host_band_gap_in_HSE06_eV": 0.81, "stable_charges": [0, -1], "transition_levels": [{"charges": "0/-1", "rests_on": "a hydrogen-like model with r²SCAN's band mass", "above_valence_band_eV": 0.0, "below_conduction_band_eV": 0.81, "kind": "shallow acceptor"}], "formation_energy_with_fermi_level_at_valence_band_top_eV": {"+5": 3.82, "0": 3.56, "-1": 3.56}, "formation_energy_with_fermi_level_in_mid_gap_eV": 3.16, "growth_for_these_energies": {"favours_the_defect": "most", "chemical_potentials_from_elements_at_0_K_eV": {"N": -1.03, "Se": -0.73}, "in_equilibrium_with": ["elemental Bi", "N₂ gas at 1000 K and 1 bar"]}}, "bader_charges": {"method": "Bader's partition of r²SCAN+rVV10's density in our DFT code, on VASP's structures and spins, in units of e. They are usually much smaller than formal charges.", "by_the_cell's_charge": {"−1": {"guest": -1.35, "atom_that_it_replaces": -0.66, "nearest_neighbours": [{"element": "Bi", "count": 3, "mean_charge": 1.25, "in_the_perfect_crystal": 1.11}]}}}, "second_code": {"method": "Our DFT code repeated the stable states in r²SCAN+rVV10 as single points on VASP's structures and spins, with its own PAW files and its own energies of the elements. It then searched each for a lower electronic state, with the spin free and the atoms held. The structures, the band edges, any change in a larger supercell and any hydrogen-like estimate are taken from the first calculation, so those aren't checked.", "formation_energy_from_the_elements_in_mid_gap": {"VASP_eV": 2.76, "dft_eV": 2.86, "difference_as_percent": 3.4}, "search_by_charge": {"−1": "It found no state more than 0.05 eV lower."}}}, "HSE06": {"method": {"name": "HSE06 supercell at one k-point, with the atoms relaxed from where r²SCAN+rVV10 left them after a search in PBEsol, and corrected for its size, with r²SCAN+rVV10's changes of energy in a larger supercell of 95 atoms at four k-points", "program": "Our DFT code, after the semilocal runs in VASP 6.6.1, with our own scripts for the search, the relaxations and the size correction", "known_error": "As it's run here, 22 levels of single acceptors were 0.12 eV from measured ones on average, or 29% of their mean depth. It gave no value for 2 more, which may be the harder ones. For impurities of all sorts it missed our pass mark in Ge, since it lacked over a fifth of the levels and it often mistook the change from one guest to another: 30 levels were 24% of the gap off on average, and mostly too high. The tests of the method as it's run here weren't blind: the calculation, and our rules for which values count, were refined after results on those cases had been seen, though nothing was fitted to them."}, "values": {"host_band_gap_eV": 0.84, "stable_charges": [5, -1], "further_charges_may_be_stable": true, "transition_levels": [{"charges": "+5/-1", "above_valence_band_eV": 0.07, "below_conduction_band_eV": 0.77}]}}, "DD-RSH-CAM": {"method": {"name": "DD-RSH-CAM supercell at one k-point, with the atoms relaxed from where r²SCAN+rVV10 left them after a search in PBEsol, and corrected for its size, with r²SCAN+rVV10's changes of energy in a larger supercell of 95 atoms at four k-points", "program": "Our DFT code, after the semilocal runs in VASP 6.6.1, with our own scripts for the search, the relaxations and the size correction", "known_error": "As it's run here, 20 levels of single acceptors were 0.53 eV from measured ones on average, or 122% of their mean depth, and mostly too deep. We count that as a miss. It gave no value for 4 more, which may be the harder ones. For impurities of all sorts it missed our pass mark in Ge, since it lacked over a fifth of the levels and it often mistook the change from one guest to another: 30 levels were 23% of the gap off on average, and mostly too high. The tests of the method as it's run here weren't blind: the calculation, and our rules for which values count, were refined after results on those cases had been seen, though nothing was fitted to them."}, "values": {"host_band_gap_eV": 0.75, "stable_charges": [0, -1], "transition_levels": [{"charges": "0/-1", "rests_on": "a hydrogen-like model with r²SCAN's band mass", "above_valence_band_eV": 0.0, "below_conduction_band_eV": 0.75, "kind": "shallow acceptor"}]}}}, "agreement": "The functionals r²SCAN+rVV10, HSE06 and DD-RSH-CAM agree that this defect can turn negative (an acceptor level), but not on whether it can also turn positive (a donor level): in r²SCAN+rVV10 and DD-RSH-CAM it is stable at a charge of 0 and −1; in HSE06 at +5 and −1. A level counts here however deep it is, and needn't dope the crystal. Further charges may be stable in HSE06. The one level that can be compared is (0/−1): r²SCAN+rVV10 and DD-RSH-CAM make it shallow by the same hydrogen-like model, and differ by under 1% of the gap. These results aren't independent: the hybrids start from r²SCAN+rVV10's structures and spins, or from each other's, and try no other charge, and r²SCAN+rVV10 takes HSE06's band edges.", "formation_energy_from_the_elements_in_mid_gap": {"about": "The guest comes from its element at 0 K, and any atom that it replaces returns to its own, so no compound limits their chemical potentials. The Fermi level is in the middle of HSE06's gap, and each method has its own lowest charge there. The elements have r²SCAN's structures and magnetic orders in each method, but for weak moments and moves worth under 0.05 eV, and any change that r²SCAN found in a larger supercell is added in each. Unless it's noted otherwise, the r²SCAN and rev-vdW-DF2 values are VASP's, shifted by our DFT code's difference from it on single points in r²SCAN. The HSE06 value comes from the same code and supercells as its levels, with no dispersion forces. The rev-vdW-DF2 value comes from single points in VASP on r²SCAN's structures and spins, at each charge within 0.5 eV of the lowest in r²SCAN. HSE06's and rev-vdW-DF2's formation energies haven't been checked against measurements.", "r²SCAN+rVV10": {"program": "VASP, shifted towards our DFT code", "charge": -1, "energy_eV": 2.86}, "HSE06": {"program": "our DFT code", "charge": -1, "energy_eV": 3.11, "by_charge_with_fermi_level_at_valence_band_top_eV": {"+5": 3.09, "−1": 3.53}}, "rev-vdW-DF2": {"program": "VASP, shifted towards our DFT code", "charge": -1, "energy_eV": 2.73}, "agreement": {"on_the_sign": "they agree", "spread_eV": 0.38, "spread_as_percent_of_the_mean_size": 13}}, "explaining_quantities": {"about": "These are for the first supercell, and the charges that came out stable, except those whose energy is only an estimate. Each functional relaxes from the last one's structure, and stops once it's predicted to gain under 8 meV more (16 in r²SCAN, after its first step), so distances may be a few hundredths of an Å off its own minimum, or still the last one's. One k-point can split bonds that should be equal, by as much as 6% for a soft centre in a narrow gap, and so a splitting of that size doesn't show a real distortion. A guest's move off its site may be false too. Orbitals are Kohn–Sham ones at the supercell's one k-point, which misses the band edges, and count from that functional's own valence-band top with no correction for the cell's charge, so they aren't transition levels. The nearest atoms needn't all be bonded.", "host_band_edges_on_r²SCAN+rVV10's_structure_with_the_mean_potentials_aligned": {"r²SCAN+rVV10": {"valence_band_top_eV": 0.0, "conduction_band_bottom_eV": 0.59}, "HSE06": {"valence_band_top_eV": -0.17, "conduction_band_bottom_eV": 0.64}}, "host_static_permittivity_in_r²SCAN_principal_values": [14.5, 81.7, 81.7], "r²SCAN+rVV10": {"moments_and_shares": "within VASP's atomic spheres", "nearest_atoms_of_the_replaced_atom_Å": {"Bi": [2.85, 2.85, 2.86]}, "by_charge": {"-1": {"nearest_atoms_Å": {"Bi": [2.24, 2.24, 2.24]}, "guest_off_its_site_Å": 0.73, "largest_move_of_a_host_atom_Å": 0.32, "the_cell's_moment_μB": 0, "highest_filled_orbital": {"eV": -0.3, "percent_on_the_guest": 3}, "lowest_empty_orbital": {"eV": 1.11, "percent_on_the_guest": 2}}}}, "HSE06": {"moments_and_shares": "Hirshfeld's and Voronoi's, in our DFT code", "nearest_atoms_of_the_replaced_atom_Å": {"Bi": [2.84, 2.84, 2.85]}, "by_charge": {"+5": {"nearest_atoms_Å": {"Se": [1.7], "Bi": [2.43, 2.49]}, "guest_off_its_site_Å": 0.8, "largest_move_of_a_host_atom_Å": 2.24, "the_cell's_moment_μB": 0, "highest_filled_orbital": {"eV": -0.26, "percent_on_the_guest": 1}, "lowest_empty_orbital": {"eV": 0.97, "percent_on_the_guest": 10}}, "-1": {"nearest_atoms_Å": {"Bi": [2.22, 2.22, 2.22]}, "guest_off_its_site_Å": 0.74, "largest_move_of_a_host_atom_Å": 0.32, "the_cell's_moment_μB": 0, "highest_filled_orbital": {"eV": -0.31, "percent_on_the_guest": 1}, "lowest_empty_orbital": {"eV": 1.37, "percent_on_the_guest": 2}}}}, "DD-RSH-CAM": {"moments_and_shares": "Hirshfeld's and Voronoi's, in our DFT code", "nearest_atoms_of_the_replaced_atom_Å": {"Bi": [2.84, 2.84, 2.85]}, "by_charge": {"-1": {"nearest_atoms_Å": {"Bi": [2.22, 2.22, 2.22]}, "guest_off_its_site_Å": 0.75, "largest_move_of_a_host_atom_Å": 0.33, "the_cell's_moment_μB": 0, "highest_filled_orbital": {"eV": -0.33, "percent_on_the_guest": 1}, "lowest_empty_orbital": {"eV": 1.27, "percent_on_the_guest": 2}}}}}, "structure": {"host": {"relaxed_in": "r²SCAN+rVV10", "relaxed_by": "our DFT code", "cell": {"a": 4.145, "c": 29.28}, "sites": [["Bi", "6c", 0, 0, 0.3994], ["Se", "3a", 0, 0, 0], ["Se", "6c", 0, 0, 0.2143]], "starting_structure": "a measured one from the Crystallography Open Database"}, "defect_in_r²SCAN+rVV10": {"supercell_vectors_Å": [[-10.362, 3.589, 0.0], [-4.145, -4.786, -9.76], [-6.217, -5.982, 9.76]], "the_16_nearest_atoms_from_the_guest_by_charge_Å": {"-1": [["Bi", 1.83, -1.05, 0.75], ["Bi", -1.83, -1.04, 0.75], ["Bi", 0.01, 2.11, 0.75], ["Se", -2.1, 1.22, 2.78], ["Se", 0.0, -2.45, 2.78], ["Se", 2.12, 1.21, 2.79], ["Se", -2.09, 3.51, -0.74], ["Se", 4.09, 0.03, -0.75], ["Se", -2.0, -3.58, -0.74], ["Se", 2.11, 3.52, -0.75], ["Se", -4.12, 0.03, -0.75], ["Se", 2.04, -3.58, -0.73], ["Se", -2.01, 1.2, -3.51], ["Se", 2.05, 1.18, -3.51], ["Se", 0.03, -2.37, -3.51], ["Bi", 0.01, 0.0, 4.69]]}}}, "notes": {"on all the methods": ["Charges from +5 to −1 were calculated, in a supercell of 50 atoms whose images lie 11.0 Å apart. There, at one mean-value k-point, away from Γ, VASP relaxed 115 defect structures with PBEsol, and then, with r²SCAN+rVV10, the best at each charge that the defect held. A relaxation stops, often at its first step in the second functional, once it is predicted to gain under 4 meV more in the first or 8 meV in the second (16 after its first step), and that gain is counted. One that runs out of steps may have up to 50 meV left. The size correction (after Kumagai and Oba) uses a static permittivity of 15 to 82 by axis. Of the structures in PBEsol, 52 began from random distortions on the reported site, at charges of +5, +4, +3, +2 and −1, and 39 of these came to no usable end. Where PBEsol left other forms near the best there, the lowest few were relaxed in r²SCAN+rVV10 too. Last, eleven in PBEsol began from the best structure of a nearby charge. That stage found no clearly lower state that is counted. Since the first supercell's size can decide between close structures, one more of them, at a charge of +5, was relaxed in r²SCAN+rVV10 in a larger one too. No clearly lower state came of that. Each of two sites of Se had its own search through the charges. The numbers here are for the site Se2, on which the defect costs least in r²SCAN+rVV10, to within 0.05 eV, at a charge of +4.", "The levels on the other site are only for information, and are from r²SCAN+rVV10's energies in the first supercell, counted from HSE06's valence-band top. On Se1 it costs 0.48 eV more in mid-gap, and has (0/−1) shallow, under 0.01 eV from the valence-band top by a hydrogen-like model.", "Only the nearest neighbours are listed, so longer bonds may be left out.", "An element's sites are numbered in the order in which the structure lists them.", "Every value leaves out spin–orbit coupling, which in r²SCAN+rVV10 narrows the host's gap by 0.55 eV (91%).", "The host was relaxed with its symmetry kept. On a coarser k-mesh that both codes took, VASP's gap with the supercell's PAW files differs from our DFT code's in HSE06 by +0.001 eV (+0.1%), and in DD-RSH-CAM by +0.022 eV (+3.0%).", "DD-RSH-CAM's share of exact exchange comes from the electronic permittivity in r²SCAN, and wasn't made self-consistent. Fitted to the screening in the random-phase approximation on r²SCAN's bands, its inverse range is 1.19 Å⁻¹.", "Spin–orbit coupling closes the host's gap in r²SCAN, or nearly does, and may invert its bands, so that gap's change may understate how far the edges move.", "The search can still miss a lower structure. In 91 settled defects of a random sample, twelve further random starting structures at each charge that they held lowered the least energy at some Fermi level by over 0.1 eV in 11, in r²SCAN's first supercell. The median of those falls was 0.4 eV (17% of the gap), and the largest 1.9 eV. Counting unstable charges too, 27 of 424 states fell by over 0.1 eV. This record's values include no such further random structures.", "To scale any error here, 0.1 eV is 12% of this crystal's gap in HSE06. The tests and other runs of ours that the methods' notes cite mostly used earlier builds of the programs."], "on r²SCAN+rVV10": ["Aligned by the mean electrostatic potential, HSE06's valence-band top lies 0.17 eV below r²SCAN+rVV10's, and its conduction-band bottom 0.05 eV above r²SCAN+rVV10's, whose gap is 0.59 eV with the supercell's settings. Unless it is said below, a deep level stays put while those edges move, so its depth changes by that edge's shift.", "With r²SCAN+rVV10, VASP also relaxed the states that are stable or nearly so in a larger supercell, of 95 atoms whose images lie 14.3 Å apart, and corrected them likewise. That changed their energies by +0.68 eV at +5, +0.66 eV at +4, +0.53 eV at +3, +0.29 eV at +2, +0.22 eV at +1, +0.09 eV at 0 and +0.07 eV at −1. In that cell they and the perfect crystal were last relaxed with four k-points in place of one, which by itself changed their energies by up to 0.14 eV. The results include those changes, while the structures are the first cell's. Any other charge takes the change of the nearest one that was repeated. Counting from the valence-band top, the first cell alone gave (+4/−1) at 0.07 eV.", "The level (0/−1) is shallow: no deeper state of its hole was found by a search that began in PBEsol, and a hydrogen-like model with a calculated band mass of 0.32 free-electron masses binds it by under 0.01 eV.", "At a charge of −1, it has 3 Bi at 2.24 Å, where Se had 3 Bi at 2.85 Å, and lies 0.7 Å off the site.", "At a charge of +5 it or the atoms near it can rearrange, but the best such structure that was found misses being stable by 0.26 eV where it comes nearest: it has 1 Se at 1.72 Å and 2 Bi at 2.46 to 2.51 Å, where Se had 3 Bi at 2.85 Å (of which 1 Bi is now 3.23 Å away), and lies 0.8 Å off the site, and one Se atom has moved 2.2 Å towards the defect's site, and two Se have formed a bond of 2.50 Å.", "With the Fermi level at the valence-band top, the formation energy is 3.79 eV at a charge of +4, 3.94 eV at +3, 3.84 eV at +2 and 4.17 eV at +1. By these runs those charges are never stable, and in a larger cell the defect may not keep them.", "N₂ is taken as no richer than at 1000 K and 1 bar, and all else is at 0 K.", "The chemical potentials rest on energies at 0 K in r²SCAN+rVV10, by our DFT code, of the elements, the host and any competing phases, each relaxed within its symmetry and searched for lower magnetic states in small cells. Those phases were picked from lists of known and predicted crystals by earlier calculations and learned potentials' estimates, so one may have been missed. Unmeasured cells that seem to be only the host with a little of the guest weren't counted."], "on HSE06": ["Our DFT code then relaxed the perfect cell and eight of the defect's structures in HSE06, on the same lattice but without dispersion forces. The perfect cell's atoms moved by up to 0.03 Å, which gained 0.04 eV, and the defect's structures were given the same moves beforehand. The valence-band top and the gap of 0.84 eV are HSE06's by our DFT code for the crystal's own cell, whose atoms were relaxed likewise, but on a k-mesh and with its symmetry kept. That widened the gap by 0.03 eV.", "At each structure's end our DFT code searched for a lower electronic state, with the net spin free. The atoms were held in that search, so it can miss a state that is lower only once they have moved. For the states that count it found none more than 0.03 eV lower.", "With r²SCAN+rVV10, VASP also relaxed the states that are stable or nearly so in a larger supercell, of 95 atoms whose images lie 14.3 Å apart, and corrected them likewise. That changed their energies by +0.68 eV at +5, +0.66 eV at +4, +0.53 eV at +3, +0.29 eV at +2, +0.22 eV at +1, +0.09 eV at 0 and +0.07 eV at −1. In that cell they and the perfect crystal were last relaxed with four k-points in place of one, which by itself changed their energies by up to 0.14 eV. HSE06 wasn't run in that cell, and its energies at those charges are given the same changes. Any other charge takes the change of the nearest one that was repeated.", "As the Fermi level rises through the gap, the defect's charge goes from +5 to −1. (+5/−1) lies 0.07 eV above the valence-band top and 0.77 eV below the conduction-band bottom. It takes more than one electron at once (negative U), and there the charge +4 lies 0.01 eV higher, +3 lies 0.08 eV higher, +2 lies 0.08 eV higher, +1 lies 0.30 eV higher and 0 lies 0.07 eV higher by a hydrogen-like estimate.", "Counting from the valence-band top, the study from r²SCAN+rVV10's energies, in HSE06's gap of 0.81 eV on r²SCAN's structure, has (0/−1) shallow, under 0.01 eV from the valence-band top by a hydrogen-like model.", "At a charge of −1, it has 3 Bi at 2.22 Å, where Se had 3 Bi at 2.84 Å, and lies 0.7 Å off the site. At a charge of +5, it has 1 Se at 1.70 Å and 2 Bi at 2.43 to 2.49 Å, where Se had 3 Bi at 2.84 Å (of which 1 Bi is now 3.25 Å away), and lies 0.8 Å off the site, and one Se atom has moved 2.2 Å towards the defect's site, and two Se have formed a bond of 2.40 Å.", "At a charge of +3 it can rearrange, but the best such structure that was found misses being stable by 0.08 eV where it comes nearest: it has 1 Se at 1.88 Å and 3 Bi at 2.29 to 2.51 Å, where Se had 3 Bi at 2.84 Å, and lies 0.7 Å off the site, and one Se atom has moved 2.4 Å towards the defect's site, and two Se have formed a bond of 2.39 Å.", "The defect's own relaxation in HSE06 gained 0.18 eV at +5, 0.15 eV at +4, 0.23 eV at +3, 0.09 eV at +2, 0.12 eV at +1, 0.04 eV at 0 and 0.01 eV at −1.", "That near the valence-band top, and at so high a charge, (+5/−1) may not lie in the gap at all, given the error of the correction for the cell's size. At a charge of +5 the correction for the cell's size is 0.3 eV. It takes the charge as a point, and hasn't been tested here at so high a charge, so what rests on that state is less sure than usual.", "A charge of 0 came out stable in r²SCAN, and here its energy is only an estimate, so the level that skips it may be false.", "No charge more positive than +5 was calculated, though it may reach one, so a level may be missing, and the formation energy too high."], "on DD-RSH-CAM": ["Our DFT code then relaxed the perfect cell and eight of the defect's structures in DD-RSH-CAM, on the same lattice but without dispersion forces. The perfect cell's atoms moved by up to 0.02 Å, which gained 0.01 eV, and the defect's structures were given the same moves beforehand. The valence-band top and the gap of 0.75 eV are DD-RSH-CAM's by our DFT code for the crystal's own cell, whose atoms were relaxed likewise, but on a k-mesh and with its symmetry kept. That widened the gap by 0.02 eV. DD-RSH-CAM's share of exact exchange falls from 100% at short range to 6% at long range, which is the inverse of the crystal's electronic permittivity, and is half way between at 0.4 Å.", "At each structure's end our DFT code searched for a lower electronic state, with the net spin free. The atoms were held in that search, so it can miss a state that is lower only once they have moved. For the states that count it found none more than 0.03 eV lower.", "With r²SCAN+rVV10, VASP also relaxed the states that are stable or nearly so in a larger supercell, of 95 atoms whose images lie 14.3 Å apart, and corrected them likewise. That changed their energies by +0.68 eV at +5, +0.66 eV at +4, +0.53 eV at +3, +0.29 eV at +2, +0.22 eV at +1, +0.09 eV at 0 and +0.07 eV at −1. In that cell they and the perfect crystal were last relaxed with four k-points in place of one, which by itself changed their energies by up to 0.14 eV. DD-RSH-CAM wasn't run in that cell, and its energies at those charges are given the same changes. Any other charge takes the change of the nearest one that was repeated.", "As the Fermi level rises through the gap, the defect's charge goes from 0 to −1. (0/−1) is shallow: no deeper state of its hole was found, and a hydrogen-like model with a calculated band mass of 0.32 free-electron masses binds it by under 0.01 eV. No positive state was found to be stable in the gap (though +5 misses by only 0.01 eV).", "Counting from the valence-band top, the study from r²SCAN+rVV10's energies, in HSE06's gap of 0.8 eV, has (0/−1) shallow, under 0.01 eV from the valence-band top by a hydrogen-like model.", "At a charge of −1, it has 3 Bi at 2.22 Å, where Se had 3 Bi at 2.85 Å, and lies 0.7 Å off the site.", "At a charge of +5 it can rearrange, but the best such structure that was found misses being stable by 0.01 eV where it comes nearest: it has 1 Se at 1.69 Å and 2 Bi at 2.43 to 2.49 Å, where Se had 3 Bi at 2.85 Å (of which 1 Bi is now 3.25 Å away), and lies 0.8 Å off the site, and one Se atom has moved 2.2 Å towards the defect's site, and two Se have formed a bond of 2.41 Å.", "The defect's own relaxation in DD-RSH-CAM gained 0.11 eV at +5, 0.09 eV at +4, 0.17 eV at +3, 0.06 eV at +2, 0.08 eV at +1, 0.04 eV at 0 and 0.02 eV at −1.", "These further numbers aren't settled. Another state at a charge of 0 isn't counted, since some of the charge is in a band. If it is counted, then by DD-RSH-CAM's own states, at +5, +4, +3, +2, +1, 0 and −1, (0/−1) lies 0.20 eV inside the valence band. The energy of so spread a hole depends on the cell. At its one k-point, the perfect crystal's highest filled level lies 0.35 eV below the valence-band top, and the hole gains up to 0.11 eV by exchange with itself.", "A shallow level's depth isn't the hybrid's own, since the model takes the mass and permittivity that the study in r²SCAN used."]}, "run_times": ["HSE06 single point, with a search for lower states, in our DFT code (50 atoms): 659 s on 8 vCPUs (AMD EPYC).", "HSE06 relaxation, with a search for lower states, in our DFT code, 10 runs (50 atoms): 503 to 3,841 s each on 8 vCPUs (AMD EPYC, Intel Xeon).", "HSE06 band edges of the host in our DFT code, 2 runs (5 atoms): 18 to 38 s each on 16 vCPUs (AMD EPYC, Intel Xeon).", "HSE06 relaxation of the host's own cell in our DFT code (5 atoms): 45 s on 8 vCPUs (Intel Xeon).", "DD-RSH-CAM single point, with a search for lower states, in our DFT code (50 atoms): 708 s on 8 vCPUs (AMD EPYC).", "DD-RSH-CAM relaxation, with a search for lower states, in our DFT code, 9 runs (50 atoms): 761 to 3,403 s each on 8 vCPUs (AMD EPYC, Intel Xeon).", "DD-RSH-CAM band edges of the host in our DFT code, 2 runs (5 atoms): 23 to 24 s each on 16 vCPUs (AMD EPYC).", "DD-RSH-CAM relaxation of the host's own cell in our DFT code (5 atoms): 32 s on 8 vCPUs (AMD EPYC).", "HSE06 single point of a reference in our DFT code, 2 runs (2 to 3 atoms): 8 to 26 s each on 8 vCPUs (AMD EPYC).", "r²SCAN+rVV10 single point, with a search for lower states, in our DFT code, 2 runs (50 atoms): 57 to 64 s each on 8 vCPUs (AMD EPYC).", "r²SCAN+rVV10 single point of a reference in our DFT code, 2 runs (2 to 3 atoms): 3 to 6 s each on 8 vCPUs (AMD EPYC, Intel Xeon)."]}